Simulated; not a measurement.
{"formula": "Y3MnAlS7", "space_group": "P6_3", "property": "relaxed structure and formation energy", "method": {"name": "r²SCAN", "program": "dft", "known_error": "On compounds other than oxides and halides in our tests, it missed measured formation enthalpies by 0.06 eV per atom and volumes by 1.6% on average. Its competing phases and elements may have used any of our builds. Put on one zero, their energies agreed within 0.13 meV per atom in nine of ten, but about one magnetic run in fifty ended in another state."}, "notes": ["A learned potential took the relaxation's first steps, and DFT finished it. No distortion of lower symmetry was looked for, except any that an order of spins or orbitals brings, so the crystal may be unstable against one.", "The hull is built from a list of measured and predicted phases of these elements, in the same method. Most of those were relaxed by a learned potential and then loosely by DFT, which in a few left the potential's cell as it was.", "In our tests the cohesive energies of 22 transition metals missed by 0.4 eV per atom on average, and a compound carries its elements' errors in proportion.", "A label such as S1 counts that element's sites, in the structure's order.", "Our list of phases has no other structure of this formula, so none was compared.", "r²SCAN can choose the wrong magnetic order, or give one to a crystal that really has none."], "caution": "Some of these results are doubtful; see the notes after them.", "values": {"formation_energy_eV_per_atom": -1.95, "energy_above_hull_meV_per_atom": 12, "cohesive_energy_eV_per_atom": 5.27, "band_gap_eV": 1.82, "gap_is_direct": false, "least_direct_gap_eV": 1.93, "density_g_per_cm3": 3.81, "volume_Å3_per_atom": 20.8, "magnetic_order": "antiferromagnetic", "kind_of_order_is_decided_in_this_method": true, "net_moment_μB_per_formula_unit": 0.0, "dimensions_of_bonding": 3, "is_polar": true, "nearest_neighbours_Å": {"Al–S": 2.23, "Mn–S": 2.5, "Y–S": 2.75}, "neighbours": {"Y": "7 S at 2.75 to 2.99 Å and 1 Mn at 3.39 Å [1 more S at 3.80 Å]", "Mn": "6 S (3 at 2.50 and 3 at 2.61 Å), 2 Mn at 3.07 Å and 3 Y at 3.39 Å [MnS₆ octahedron, angles 85 to 92°]", "Al": "4 S (1 at 2.23 and 3 at 2.24 Å) [AlS₄ tetrahedron, angles 103 to 115°]", "S1": "1 Al at 2.23 Å and 3 Y at 2.76 Å", "S2": "1 Al at 2.24 Å and 3 Y (1 at 2.75, 1 at 2.84 and 1 at 2.99 Å)", "S3": "2 Mn at 2.50 and 2.61 Å and 3 Y (2 at 2.79 and 1 at 2.93 Å)"}, "shortest_distances_of_other_pairs_Å": {"Y–Al": 3.57}, "lowest_mixture_of_other_formulas": [{"formula": "Y3AlS6", "space_group": "Cmc2_1", "share_of_atoms": 0.833, "formation_energy_eV_per_atom": -2.131, "structure_is_by_analogy": true}, {"formula": "MnS", "space_group": "F-43m", "share_of_atoms": 0.167, "formation_energy_eV_per_atom": -1.12, "structure_is_from": "the Materials Project"}], "energy_above_that_mixture_meV_per_atom": 12}, "structure": {"cell": {"a": 9.683, "c": 6.148}, "sites": [["Y", "6c", 0.1514, 0.3799, 0], ["Mn", "2a", 0, 0, 0.3217], ["Al", "2b", "1/3", "2/3", 0.4241], ["S", "2b", "1/3", "2/3", 0.7875], ["S", "6c", 0.0934, 0.5733, 0.2679], ["S", "6c", 0.1043, 0.2425, 0.5876]], "relaxed_in": "r²SCAN", "before_relaxation": {"source": "a calculated one from the Materials Project", "space_group": "P6_3", "cell": {"a": 9.705, "c": 6.13}, "sites": [["Y", "6c", 0.1445, 0.3777, 0], ["Mn", "2a", 0, 0, 0.2934], ["Al", "2b", "1/3", "2/3", 0.4255], ["S", "2b", "1/3", "2/3", 0.7922], ["S", "6c", 0.0944, 0.5779, 0.2676], ["S", "6c", 0.0996, 0.244, 0.5763]]}}, "notes_on_the_results": {"notes": ["Through its 7 S, Y shares a face with 1 Mn, edges with 4 Y, 1 Mn and 1 Al, and corners with 6 Y, 1 Mn and 2 Al. Through its 6 S, Mn shares faces with 3 Y and 2 Mn, edges with 3 Y, and corners with 3 Y. Through its 4 S, Al shares edges with 3 Y, and corners with 6 Y.", "The formation energy is relative to hcp Y (ferromagnetic in r²SCAN, unlike the real metal; the moments lower that metal by about 40 meV per Y atom), antiferromagnetic δ-Mn (lower in r²SCAN than its usual form), fcc Al and orthorhombic S₈.", "The MnS in the mixture lies 45 meV per atom below its usual form, which is in space group Fm-3m (COD 9008675).", "The relaxed crystal is itself among the listed phases, one from the Materials Project, and the Materials Project or the COD lists a sample in its space group.", "The band gap is indirect, from a point near k = (0, 0, 0.48) to a point near k = (0.3, 0.35, 0.4). The least direct gap lies at a point near k = (0.3, 0.14, 0.41). Here k is in the reciprocal axes of the conventional cell.", "Without a U, the gap in r²SCAN of a compound with moments on an open d shell can be several times too narrow."]}, "run_times": {"relaxation_and_ground_state": ["The learned potential PET-OMat, first guess at the structure, which DFT may not use (24 atoms): 9 s on 4 vCPUs (AMD EPYC).", "r²SCAN single point, 2 runs (24 atoms, 36 k-points, spin-polarised): 27 s (light settings) and 38 s on 4 vCPUs (AMD EPYC).", "r²SCAN single point, 8 runs (spin-polarised): from 13 s (24 atoms, 36 k-points, light settings) to 49 s (48 atoms, 32 k-points, light settings) on 16 vCPUs, summing to 3.8 min.", "r²SCAN relaxation, 2 runs (24 atoms, 36 k-points, spin-polarised): 21 s (4 steps) and 22 s (7 steps) on 16 vCPUs (AMD EPYC).", "r²SCAN single point with band energies, 4 runs (24 atoms, 96 k-points, spin-polarised): from 34 s (bands at 21 k-points) to 91 s (bands at 61 k-points) on 16 vCPUs, summing to 4.3 min.", "Together these used 2.4 vCPU-hours."]}}